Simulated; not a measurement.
{"step": "HCl* + O* → OH* + Cl*", "face": "δ-Ni₂Si(100)", "about": "Part of a network of reactions for the thermal atomic layer deposition of Ni2Si on itself. The slab was cut from the crystal at rev-vdW-DF2's lattice (a = 5.016, b = 3.715, c = 7.040 Å), and is 6.9 Å thick, with its lowest 44% of atoms held and Ni outermost. In rev-vdW-DF2 it had the lowest surface energy, by only 1 to 3%, of 57 endings of 9 low-index faces that aren't polar, each in its smallest cell, at chemical potentials midway between those of the film's equilibria with its two neighbouring solids. In rev-vdW-DF2's tests of this slab with Cl, CO and an adatom, a finer k-mesh than the energies' moved an energy of adsorption by up to 0.007 eV (0.5%), a wider cell (where the site was the same) by 0.009 eV (0.7%), and more held layers by 0.07 eV (5.0%), where the percentages are of those energies' mean size. The film is taken to be this form of the crystal, though it may grow in another, or be amorphous.", "method": "Plane-wave PAW DFT in our DFT code. rev-vdW-DF2 made the structures and vibrations, from starts that learned potentials proposed, and r²SCAN+rVV10, optB88-vdW and RPBE are single points on those structures. optB88-vdW is close kin to rev-vdW-DF2, so their agreement shows little, and RPBE has no dispersion, so it binds large fragments too weakly. A star marks what is adsorbed. Each fragment is alone in its cell on a clean face, where a film that grows is crowded and rough. Energies are electronic, with no zero-point energy unless they say so. The slab is Ni48Si24, with its lowest 32 atoms held, in a cell of 1.05 nm² by 22.5 Å, with a dipole correction. Its k-mesh is 2×2 shifted for structures and 3×3 for energies, which are extrapolated from a Gaussian smearing of 0.2 eV. Each energy had a search for lower electronic states. rev-vdW-DF2's also tested for a magnet, and the other methods have spin only where it found one. Wavenumbers are with the slab held still, so by the reduced mass the stretch of a bond to one of its atoms is too low, by up to about half where that atom is much the lighter. Reactants and products are each at their lowest found, and apart, from runs that aren't among those timed here. Atoms count as bonded within 1.22 times the sum of their covalent radii plus 0.1 Å, and hollows of different stacking aren't told apart.", "search": "The learned potential PET-MAD began 18 scans and 40 guesses with the bonds half made, and refined the lowest, which it also tried at 24 other places. Another learned potential climbed from 32 copies of the lowest tops. DFT tried 3 of the lowest paths, and a lower one may exist. Moves between sites and conformers are taken to be faster than the step. One calculator jumped between all these structures, which is the likely cause of any warning on its trajectory's energy.", "known_errors": ["Against 15 barriers of small molecules on Ru, Rh, Ir and NiAl, derived from measurements (three are those of functionals that match molecular beams, one of them RPBE), the mean absolute error was 0.41 eV (46% of the mean size) in rev-vdW-DF2, 0.50 (55%) in r²SCAN+rVV10, 0.35 (39%) in optB88-vdW and 0.16 (18%) in RPBE. On average rev-vdW-DF2 put the 7 from the gas 0.56 eV (77%) too low, the 5 splittings on the surface 0.29 eV (31%) too low and the 3 recombinations 0.28 eV (22%) too high. In rev-vdW-DF2, 29 differences between them of over 0.2 eV (0.87 on average) were 58% off, and 86% had the right sign. So rev-vdW-DF2 missed our pass mark (0.2 eV and 25%, with differences under 50% off and 85% right in sign). RPBE met it. Trends between faces are barely tested. No measured case had a halogen, a precursor or a large ligand, or was on Mo or a silicide.", "A random 162 steps were searched again on PET-MAD alone, about three times as hard and from another seed. In rev-vdW-DF2 its top was over 0.1 eV lower (about 14% of a typical barrier) in 24, and that much higher in 11. Only 10 of the lower ones were converged saddles that lead to the products, and those were at most 0.5 eV lower.", "As a test of the program alone, VASP made r²SCAN+rVV10 single points on the same structures for 1099 steps of smaller fragments without spin. Its barriers differed from our DFT code's by a mean 0.004 eV (0.6% of their mean size), and by at most 0.03."], "outcome": "The top is a saddle that was converged on DFT's forces, with a negative curvature along its mode. DFT relaxations from its two sides gave the structures before and after it. Those could stop at 0.05 eV/Å, so either may be a shelf and no true minimum.", "top_above_the_reactants_eV": {"r²SCAN+rVV10": 0.28, "optB88-vdW": 0.19, "RPBE": 0.12}, "reaction_energy_eV": {"rev-vdW-DF2": -1.19, "r²SCAN+rVV10": -1.26, "optB88-vdW": -1.16, "RPBE": -1.07, "range": "0.19 eV, 16% of their mean size (0.10 eV without RPBE)", "signs": "agree"}, "rates": {"about": "By transition-state theory, at kT/h over the highest in free energy of the top and the two sides, with no tunnelling, diffusion or count of equivalent paths. Where two fragments meet, a constant is per site, and is to be multiplied by both coverages. The adsorbate's atoms vibrate harmonically on a rigid slab, with imaginary modes and those under 50 cm⁻¹ raised to that, which understates the entropy of what is loosely bound.", "°C": [200, 300, 400], "forward": {"rev-vdW-DF2_zero_point_change_to_the_top_eV": -0.01, "rev-vdW-DF2_prefactor_over_the_top_at_300_°C_per_s": "2.1e+12", "log10_rate_constant_per_s": {"rev-vdW-DF2": [10.2, 10.5, 10.8], "r²SCAN+rVV10": [9.4, 9.9, 10.3], "optB88-vdW": [10.4, 10.8, 11.0], "RPBE": [11.1, 11.3, 11.5], "range": [1.7, 1.4, 1.2], "range_without_RPBE": [1.0, 0.9, 0.7]}}, "backward": {"rev-vdW-DF2_zero_point_change_to_the_top_eV": -0.11, "rev-vdW-DF2_prefactor_over_the_top_at_300_°C_per_s": "3.2e+13", "log10_rate_constant_per_s": {"rev-vdW-DF2": [-0.4, 2.1, 3.8], "r²SCAN+rVV10": [-1.9, 0.9, 2.8], "optB88-vdW": [0.2, 2.6, 4.3], "RPBE": [1.8, 3.9, 5.4], "range": [3.7, 3.0, 2.6], "range_without_RPBE": [2.1, 1.7, 1.5]}}}, "in_rev-vdW-DF2": {"apart": {"HCl*": "Cl to 1 Ni", "O*": "O to 1 Ni and 1 Si", "Cl*": "Cl to 2 Ni", "OH*": "O to 1 Ni and 1 Si"}, "along_the_path": {"before": {"eV_against_the_top_on_the_structures_mesh": -0.24, "parting_Cl1–H2_Å": 1.3, "forming_H2–O3_Å": 4.49, "bonded": "Cl to 1 Ni; O to 1 Ni and 1 Si"}, "top": {"eV_against_the_top_on_the_structures_mesh": 0.0, "parting_Cl1–H2_Å": 1.3, "forming_H2–O3_Å": 2.65, "bonded": "O to 1 Ni and 1 Si"}, "after": {"eV_against_the_top_on_the_structures_mesh": -1.19, "parting_Cl1–H2_Å": 3.57, "forming_H2–O3_Å": 0.98, "bonded": "Cl to 2 Ni; O to 1 Ni and 1 Si"}}, "at_the_top": {"bonds_to_the_slab_Å": {"O3–Si(s)": [1.64], "O3–Ni(s)": [1.88]}, "own_bonds_Å": {"Cl1–H2": 1.3}, "bader_charge_e": -1.32, "bader_charges_e": {"Cl1": -0.3, "H2": 0.3, "O3": -1.33}, "work_function_eV": {"clean": 4.95, "with_it": 5.18}, "d_band_centre_of_the_bonded_atoms_when_clean_eV": -1.33, "largest_move_of_a_slab_atom_Å": 0.15, "wavenumbers_cm-1": "53i 26 64 153 244 275 393 684 2705", "structure_Å": "Cl1 0.00 0.00 2.67; H2 0.81 0.83 2.08; O3 2.46 2.53 0.88; Si(s) 1.97 2.02 -0.59; Ni(s) 3.63 3.77 0.10"}}, "run_times": ["a search for a fragment's poses with the learned potential PET-MAD (74 atoms): 149 s on 16 vCPUs (AMD EPYC).", "a search for a step's saddles with the learned potential PET-MAD (75 atoms): 933 s on 16 vCPUs (AMD EPYC).", "rev-vdW-DF2 search for a saddle and its ends in our DFT code, with the learned potential PET-MAD choosing the steps, 2 runs (75 atoms): 74 to 4,141 s each on 16 vCPUs (AMD EPYC).", "rev-vdW-DF2 relaxation of a slab in our DFT code (72 atoms): 23 s on 16 vCPUs (AMD EPYC).", "rev-vdW-DF2 single point on a slab in our DFT code, with a search for lower electronic states, 3 runs (72 to 75 atoms): 21 to 319 s each on 16 vCPUs (AMD EPYC).", "r²SCAN+rVV10 single point on a slab in our DFT code, with a search for lower electronic states, 2 runs (72 to 75 atoms): 89 to 124 s each on 16 vCPUs (AMD EPYC).", "optB88-vdW single point on a slab in our DFT code, with a search for lower electronic states, 2 runs (72 to 75 atoms): 32 to 39 s each on 16 vCPUs (AMD EPYC).", "RPBE single point on a slab in our DFT code, with a search for lower electronic states, 2 runs (72 to 75 atoms): 26 to 39 s each on 16 vCPUs (AMD EPYC).", "searches for saddles and their ends with a learned potential, and not DFT (75 atoms): 34 s on one shared H100.", "rev-vdW-DF2 force constants of an adsorbate by finite differences in our DFT code (75 atoms): 279 s on 16 vCPUs (Intel Xeon)."]}